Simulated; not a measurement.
{"formula": "LiAgIrF6", "space_group": "C2/c", "property": "Bader charges", "method": {"name": "r²SCAN, with Bader's analysis of the density", "program": "our DFT code", "known_error": "In our tests on over 100 crystals, our DFT code's and VASP's mean charges of an element differed by 0.01 e in the median, and by about 0.3 e at most, in perchlorates, where our DFT code's match a calculation with all the electrons."}, "notes": ["A Bader charge is not an oxidation state: in a salt it's usually smaller, and in an alloy it also counts how the atoms share the space.", "Our own script averages the atoms' charges, and gives any maximum of the density on a bond between two like atoms of a non-metal or metalloid to those atoms.", "The values leave out spin–orbit coupling.", "The remaining notes are on the crystal's structure and ground state.", "The magnetic orders were compared without spin–orbit coupling, which is strong on Ir, and can change which is lowest.", "r²SCAN can choose the wrong magnetic order, or give one to a crystal that really has none."], "caution": "The crystal's structure or ground state is in some doubt; see the notes after the results.", "values": {"mean_charges_e": {"Li": 0.92, "Ag": 0.91, "Ir": 2.11, "F": -0.66}, "mean_basin_volumes_Å3": {"Li": 3.0, "Ag": 19.5, "Ir": 12.5, "F": 14.4}}, "structure": {"cell": {"a": 5.291, "b": 8.959, "c": 10.3, "beta": 90.47}, "sites": [["Li", "4e", 0, 0.3201, 0.25], ["Ag", "4a", 0, 0, 0], ["Ir", "4e", 0, 0.6602, 0.25], ["F", "8f", 0.1439, 0.4986, 0.352], ["F", "8f", 0.1716, 0.1924, 0.8554], ["F", "8f", 0.1856, 0.1698, 0.3539]], "relaxed_in": "r²SCAN", "starting_structure": "a calculated one from the Alexandria database"}, "ground_state": {"method": "r²SCAN", "program": "our DFT code", "energy_above_hull_meV_per_atom": 11, "magnetic_order": "ferromagnetic", "kind_of_order_is_decided_in_this_method": false}, "notes_on_the_results": {"notes": ["The remaining notes are on the crystal's structure and ground state.", "The crystal's relaxation began in space group P-31c with 18 atoms in the primitive cell, and didn't keep that symmetry.", "The magnetic order is undecided, since the lowest states are too close to rank with confidence.", "The gap depends on the order: in r²SCAN and on the same k-points, another state, with opposed spins and no net moment, has a gap that is 0.12 eV wider.", "Without a U, the gap in r²SCAN of a compound with moments on an open d shell can be several times too narrow."]}, "run_times": {"this_property": ["Our DFT code, r²SCAN single point with Bader charges (18 atoms, 180 k-points, spin-polarised): 48 s on 16 vCPUs (Intel Xeon)."]}}